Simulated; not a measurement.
{"formula": "Li3Mn2Br8", "space_group": "C2/m", "property": "magnetic ground state among collinear orders", "method": {"name": "r²SCAN+U+rVV10 (U = 1.7 eV on Mn)", "program": "dft", "known_error": "On oxides and halides with a U in our tests, it told rightly whether a magnet has a net moment or is an antiferromagnet in 158 of 184, missed measured ordered moments by 0.3 μB on average, and gave an order to 10 of 11 that really have none. Its competing phases and elements may have used any of our builds. Put on one zero, their energies agreed within 0.13 meV per atom in nine of ten, but about one magnetic run in fifty ended in another state."}, "notes": ["The moments are spins alone, and a site's is that within a sphere whose radius is about 0.4 of its atom's shortest bond.", "A label such as Br2 counts that element's sites, in the structure's order.", "The polarisation is averaged over about 0.1 eV."], "caution": "Some of these results are doubtful; see the notes after them.", "structure": {"cell": {"a": 13.131, "b": 7.767, "c": 6.696, "beta": 89.45}, "sites": [["Li", "2a", 0, 0, 0], ["Li", "4h", 0, 0.2492, 0.5], ["Mn", "4i", 0.2077, 0, 0.3236], ["Br", "4i", 0.1252, 0, 0.6626], ["Br", "4i", 0.3937, 0, 0.3193], ["Br", "8j", 0.1198, 0.245, 0.1665]], "relaxed_in": "r²SCAN+U+rVV10 (U = 1.7 eV on Mn)", "starting_structure": "a calculated one from the Alexandria database"}, "values": {"magnetic_order": "ferromagnetic", "kind_of_order_is_decided_in_this_method": true, "net_moment_μB_per_formula_unit": 9.0, "magnetisation_T": 0.31, "site_moments_μB": {"Mn": 4.26, "Br2": -0.05, "Br3": -0.04}, "spin_polarisation_at_fermi_level_percent": 100, "whole_band_gap_of_the_insulating_spin_eV": 4.57, "list_of_orders": [{"order": "parallel spins", "energy_meV_per_magnetic_atom": 0}, {"order": "spins opposed in none of the Mn–Mn pairs at 4.68 Å and 1/3 at 5.92 Å", "energy_meV_per_magnetic_atom": 21}, {"order": "spins opposed in all of the Mn–Mn pairs at 4.68 Å and none at 5.92 Å", "energy_meV_per_magnetic_atom": 23}, {"order": "spins opposed in none of the Mn–Mn pairs at 4.68 Å and 2/3 at 5.92 Å", "energy_meV_per_magnetic_atom": 24}]}, "ground_state": {"method": "r²SCAN+U+rVV10", "program": "dft", "energy_above_hull_meV_per_atom": 109}, "notes_on_the_results": {"notes": ["By their coarse meshes of k-points, the list's energies can be several meV off.", "This is the lowest state found from 12 collinear starts. The list's distances and energies, per Mn, are from rougher runs with fewer k-points, on the structure relaxed from parallel spins. With the two compared states relaxed and with the full k-points, the best other state lies 13.2 meV per Mn higher. The list leaves out further states, from +24 up.", "The electrons with a U may settle in several states, and this is the lowest that a search found in this cell.", "It is a half-metal, with its gap in the minority spin.", "The crystal comes out as a metal with its U, which suits insulators: a U favours moments, and an order of charges or orbitals that would open a gap can be missed."]}}